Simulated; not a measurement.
{"formula": "Y2ZrInC", "space_group": "P4/mmm", "property": "electric field gradients and quadrupole couplings", "method": {"name": "r²SCAN", "program": "dft", "known_error": "In our tests on 74 crystals, 83 quadrupole couplings of various elements lay typically 10% from the measured ones, and within 25% four times in five, though small ones can be far off."}, "notes": ["The gradients are for atoms at rest. Vzz is the tensor's principal value of largest size. A coupling is the size of eQVzz/h, for the isotope's tabulated quadrupole moment Q (Stone, IAEA, INDC(NDS)-0833, 2021).", "Spin–orbit coupling is left out, which can move the gradients at and beside In. In our tests it moved some heavy elements' by next to nothing, and Bi's in Bi₂Se₃ by over half."], "caution": "Some of these results are doubtful; see the notes after them.", "structure": {"cell": {"a": 4.88, "c": 4.621}, "sites": [["Y", "2e", 0, 0.5, 0.5], ["Zr", "1a", 0, 0, 0], ["In", "1c", 0.5, 0.5, 0], ["C", "1b", 0, 0, 0.5]], "relaxed_in": "r²SCAN", "starting_structure": "a calculated one from the Alexandria database"}, "values": {"sites": {"Y": {"Vzz_1e21_V_per_m2": -19.3, "asymmetry": 0.16}, "Zr": {"Vzz_1e21_V_per_m2": -29.5, "asymmetry": 0.0, "isotope": "91Zr", "quadrupole_coupling_size_MHz": 126, "highest_NQR_line_MHz": 37.7}, "In": {"Vzz_1e21_V_per_m2": -4.86, "asymmetry": 0.0, "Vzz_axis": "along c", "isotope": "115In", "quadrupole_coupling_size_MHz": 90.8, "highest_NQR_line_MHz": 15.1}, "C": {"Vzz_1e21_V_per_m2": -0.82, "asymmetry": 0.0}}}, "ground_state": {"method": "r²SCAN", "program": "dft", "energy_above_hull_meV_per_atom": 87, "magnetic_order": "none"}, "notes_on_the_results": {"notes": ["By Löwdin's projections, In's p orbital along the axis of Vzz holds 0.94 electrons, and the two across it 0.91 each on average. These counts move charge from anions to cations, so they compare only between sites with like neighbours, and to about 0.03 electron. In our tests an imbalance of under 0.2 electron followed the gradient poorly.", "At Y, Zr and C, a coarser mesh of k-points may change the gradient by up to a quarter, or by 0.04 × 10²¹ V/m² where it is small."]}, "run_times": {"this_property": ["r²SCAN single point with electric field gradients, 2 runs (5 atoms): 10 s (1,620 k-points) and 20 s (3,456 k-points) on 4 vCPUs (AMD EPYC).", "r²SCAN single point (5 atoms, 784 k-points): 10 s on 4 vCPUs (AMD EPYC).", "Together these used 2.7 vCPU-minutes."]}}